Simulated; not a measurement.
{"formula": "SrNi2In5", "space_group": "Immm", "property": "orbital make-up of the electronic states", "method": {"name": "r²SCAN, with Löwdin's projections of the states", "program": "our DFT code", "known_error": "In our tests on 61 crystals, our DFT code and VASP agreed within 0.05 eV on a centre and 1 point on a share nine times in ten, but another choice of orbitals often changes a share by 10 to 60% of itself, and typically moves a centre by 0.1 eV, or by 0.3 for an early metal's d and 0.7 for a metal's p."}, "notes": ["Our DFT code projects the states on free atoms' orbitals, made orthogonal by Löwdin's method, and our own script averages over energy, so counts and shares are approximate.", "A shell's centre is the mean energy of the middle 80% of its filled states, over all its element's atoms, and its marks are the means around their 10% and 90% points. Its count includes its share of the bonds, so a formally empty shell has one too.", "Energies are from the Fermi level, and states are counted down to −12 eV, or −17 for In 5s and In 5p. A shell may have gaps between its marks, so its centre is a mean and needn't be a level. Weight in a distant band can pull a mark far out, and the centre too.", "Densities of states are of both spins, and are converged to about 5%, except beside narrow peaks and in dips. Those at the Fermi level are averaged over about 0.1 eV, so beside a steep edge they take in its tail.", "The rest of the states lies in shells that aren't named, such as most elements' outer s, or in no orbital, as between the atoms. Most metals' empty p shells aren't projected on, so their neighbours' counts and shares take in part of that weight.", "The empty d shell of Sr is projected on for the shares, and not for the counts.", "The d shell of Sr is wide enough to take in part of the neighbours' states, so its weight at the Fermi level can be too high.", "These states are calculated without spin–orbit coupling, which would split In 5p."], "structure": {"cell": {"a": 4.336, "b": 7.605, "c": 10.721}, "sites": [["Sr", "2a", 0, 0, 0], ["Ni", "4j", 0.5, 0, 0.2677], ["In", "2d", 0.5, 0, 0.5], ["In", "8l", 0, 0.1981, 0.3419]], "relaxed_in": "r²SCAN", "starting_structure": "a calculated one from the Alexandria database"}, "values": {"filled_shells": {"Ni 3d": {"electrons_per_atom": 9.0, "centre_eV": -1.68, "lower_mark_eV": -2.6, "upper_mark_eV": -0.9}, "In 5s": {"electrons_per_atom": 1.2, "centre_eV": -5.64, "lower_mark_eV": -8.9, "upper_mark_eV": -2.1}, "In 5p": {"electrons_per_atom": 2.3, "centre_eV": -3.13, "lower_mark_eV": -7.4, "upper_mark_eV": -0.6}}, "states_at_the_fermi_level_per_eV_per_atom": 0.29, "mean_states_per_eV_per_atom_in_ranges_from_the_fermi_level": {"−1.5 to 0 eV": 0.82, "−0.3 to 0 eV": 0.38, "0 to 0.3 eV": 0.29, "0 to 1.5 eV": 0.31}, "shares_at_the_fermi_level_percent": {"In 5p": 46, "Ni 3d": 30, "Sr 4d": 10, "In 5s": 8, "the rest": 6}, "states_at_the_fermi_level_per_eV_per_atom_of_its_element": {"Sr 4d": 0.23, "Ni 3d": 0.36, "In 5s": 0.036, "In 5p": 0.22}}, "ground_state": {"method": "r²SCAN", "program": "our DFT code", "energy_above_hull_meV_per_atom": 39, "magnetic_order": "none"}, "notes_on_the_results": {"notes": ["Within 1.5 eV of the Fermi level the density of states, per eV and atom and averaged over about 0.1 eV, is highest (2.48) at the lower end of that range. Within 1.5 eV of the Fermi level it is lowest (0.26) at the upper end of that range."]}, "run_times": {"this_property": ["Our DFT code, r²SCAN single point with density of states, 2 runs (8 atoms, 10×10×10 k-mesh, 17×17×17 k-mesh for the density of states): 48 to 51 s each on 16 vCPUs (AMD EPYC).", "Of these, the runs added for the analysis of the shells (methods run: r²SCAN) used 14 vCPU-minutes.", "Of these, the runs added for the analysis of the Fermi level (methods run: r²SCAN) used 13 vCPU-minutes.", "A calculation may also rest on runs that weren't added for it."]}}